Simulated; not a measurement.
{"formula": "BaSrPd2As4", "space_group": "Amm2", "property": "orbital make-up of the electronic states", "method": {"name": "r²SCAN, with Löwdin's projections of the states", "program": "our DFT code", "known_error": "In our tests on 61 crystals, our DFT code and VASP agreed within 0.05 eV on a centre and 1 point on a share nine times in ten, but another choice of orbitals often changes a share by 10 to 60% of itself, and typically moves a centre by 0.1 eV, or by 0.3 for an early metal's d and 0.7 for a metal's p."}, "notes": ["Our DFT code projects the states on free atoms' orbitals, made orthogonal by Löwdin's method, and our own script averages over energy, so counts and shares are approximate.", "A shell's centre is the mean energy of the middle 80% of its filled states, over all its element's atoms, and its marks are the means around their 10% and 90% points. Its count includes its share of the bonds, so a formally empty shell has one too.", "Energies are from the Fermi level, and states are counted down to −12 eV, or −17 for Ba 5p, As 4s and As 4p. A shell may have gaps between its marks, so its centre is a mean and needn't be a level. Weight in a distant band can pull a mark far out, and the centre too.", "Densities of states are of both spins, and are converged to about 5%, except beside narrow peaks and in dips. Those at the Fermi level are averaged over about 0.1 eV, so beside a steep edge they take in its tail.", "The rest of the states lies in shells that aren't named, such as most elements' outer s, or in no orbital, as between the atoms. Most metals' empty p shells aren't projected on, so their neighbours' counts and shares take in part of that weight.", "The empty d shells of Ba and Sr are projected on for the shares, and not for the counts.", "The d shells of Ba and Sr are wide enough to take in part of the neighbours' states, so their weight at the Fermi level can be too high.", "These states are calculated without spin–orbit coupling, which would split Ba 5p."], "values": {"filled_shells": {"Ba 5p": {"electrons_per_atom": 6.0, "centre_eV": -13.35, "lower_mark_eV": -13.8, "upper_mark_eV": -11.7}, "Pd 4d": {"electrons_per_atom": 9.2, "centre_eV": -3.47, "lower_mark_eV": -5.0, "upper_mark_eV": -1.6}, "As 4s": {"electrons_per_atom": 1.8, "centre_eV": -10.91, "lower_mark_eV": -12.8, "upper_mark_eV": -5.1}, "As 4p": {"electrons_per_atom": 3.8, "centre_eV": -3.13, "lower_mark_eV": -6.1, "upper_mark_eV": -0.7}}, "states_at_the_fermi_level_per_eV_per_atom": 0.3, "mean_states_per_eV_per_atom_in_ranges_from_the_fermi_level": {"−1.5 to 0 eV": 0.52, "−0.3 to 0 eV": 0.38, "0 to 0.3 eV": 0.27, "0 to 1.5 eV": 0.31}, "shares_at_the_fermi_level_percent": {"As 4p": 56, "Pd 4d": 21, "Ba 5d": 7, "Sr 4d": 6, "As 4s": 4, "the rest": 5}, "states_at_the_fermi_level_per_eV_per_atom_of_its_element": {"Ba 5d": 0.17, "Sr 4d": 0.14, "Pd 4d": 0.25, "As 4s": 0.026, "As 4p": 0.34}}, "structure": {"cell": {"a": 4.622, "b": 4.623, "c": 17.142}, "sites": [["Ba", "2a", 0, 0, 0], ["Sr", "2b", 0.5, 0, 0.2124], ["Pd", "2a", 0, 0, 0.7896], ["Pd", "2b", 0.5, 0, 0.4186], ["As", "2a", 0, 0, 0.3548], ["As", "2a", 0, 0, 0.6436], ["As", "2b", 0.5, 0, 0.5705], ["As", "2b", 0.5, 0, 0.8517]], "relaxed_in": "r²SCAN", "starting_structure": "a calculated one from the Open Quantum Materials Database"}, "ground_state": {"method": "r²SCAN", "program": "our DFT code", "energy_above_hull_meV_per_atom": 8, "magnetic_order": "none"}, "notes_on_the_results": {"notes": ["Within 1.5 eV of the Fermi level the density of states, per eV and atom and averaged over about 0.1 eV, is highest (0.77) at −1.45 eV. Within 1.5 eV of the Fermi level it is lowest (0.26) at +0.10 eV."]}, "run_times": {"this_property": ["Our DFT code, r²SCAN single point with density of states, 2 runs (8 atoms, 8×8×8 k-mesh, 3,150-point k-mesh for the density of states): 69 to 78 s each on 16 vCPUs (AMD EPYC).", "Of these, the runs added for the analysis of the shells (methods run: r²SCAN) used 18 vCPU-minutes.", "Of these, the runs added for the analysis of the Fermi level (methods run: r²SCAN) used 21 vCPU-minutes.", "A calculation may also rest on runs that weren't added for it."]}}